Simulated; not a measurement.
{"formula": "Cd3BeO4", "space_group": "Pmn2_1", "property": "Bader charges", "method": {"name": "r²SCAN, with Bader's analysis of the density", "program": "our DFT code", "known_error": "In our tests on over 100 crystals, our DFT code's and VASP's mean charges of an element differed by 0.01 e in the median, and by about 0.3 e at most, in perchlorates, where our DFT code's match a calculation with all the electrons."}, "notes": ["A Bader charge is not an oxidation state: in a salt it's usually smaller, and in an alloy it also counts how the atoms share the space.", "Our own script averages the atoms' charges, and gives any maximum of the density on a bond between two like atoms of a non-metal or metalloid to those atoms.", "The remaining notes are on the crystal's structure and ground state.", "The gap of an oxide of Zn, Cd, In or tetravalent Sn in r²SCAN is often half the real one."], "structure": {"cell": {"a": 6.666, "b": 5.839, "c": 5.415}, "sites": [["Cd", "2a", 0, 0.1474, 0], ["Cd", "4b", 0.2449, 0.3259, 0.4961], ["Be", "2a", 0, 0.8228, 0.4931], ["O", "2a", 0, 0.0914, 0.5959], ["O", "2a", 0, 0.818, 0.1909], ["O", "4b", 0.2081, 0.6884, 0.5922]], "relaxed_in": "r²SCAN", "starting_structure": "a calculated one from the Alexandria database"}, "values": {"mean_charges_e": {"Cd": 1.2, "Be": 1.76, "O": -1.34}, "mean_basin_volumes_Å3": {"Cd": 16.4, "Be": 1.4, "O": 13.7}}, "ground_state": {"method": "r²SCAN", "program": "our DFT code", "energy_above_hull_meV_per_atom": 107, "magnetic_order": "none"}, "run_times": {"this_property": ["Our DFT code, r²SCAN single point with Bader charges (16 atoms, 200 k-points): 35 s on 4 vCPUs (AMD EPYC)."]}}